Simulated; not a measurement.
{"formula": "ZrTa2C", "space_group": "Cmmm", "property": "surface energy and work function", "of": {"face": "(1 1 0)", "terminations": ["Zr, with Ta at 1.39 Å beneath it as cut", "Ta, with C at 0.72 Å beneath it as cut"]}, "method": {"name": "r²SCAN on a slab", "program": "dft", "known_error": "In our r²SCAN tests, work functions were 0.2 eV too low on average and up to 0.7 (37 faces of 16 crystals), and five elements' mean surface energies within 21% of measurement; compounds' are untested."}, "notes": ["The surface stress is rough: in our test on one face of a metal, it went from 0.8 to 1.9 N/m with the mesh and the thickness.", "The cut breaks 39.0 Zr–Ta (3.23 to 3.26 Å), 6.5 Ta–Ta (2.79 Å) and 6.5 Zr–C (2.42 Å) bonds per nm², for the two new faces together.", "The slab's two sides differ, so its energy and stress are their means, and any pair of numbers is in the order of the terminations.", "The slab is bare and stoichiometric. A learned potential (PET-OMat) chose its cut and starting positions, from which r²SCAN relaxed it, with its middle held. A reconstruction may have been missed, and no other thickness was tried.", "The values leave out spin–orbit coupling."], "structure": {"cell": {"a": 4.834, "b": 8.729, "c": 3.083}, "sites": [["Zr", "2a", 0, 0, 0], ["Ta", "4j", 0, 0.3296, 0.5], ["C", "2b", 0.5, 0, 0]], "relaxed_in": "r²SCAN", "starting_structure": "a calculated one from the Alexandria database", "slab": {"atoms": 16, "thickness_A": 16.9, "surface_cell": {"a": 3.08, "b": 4.99, "gamma": 90.0}}}, "values": {"mean_surface_energy_J_per_m2": 2.71, "work_function_eV": [3.05, 3.76], "mean_tensile_surface_stress_averaged_over_directions_N_per_m": 1.7, "outer_atoms_move_out_from_slab_middle_A": [{"Zr": -0.15}, {"Ta": -0.14}]}, "ground_state": {"method": "r²SCAN", "program": "dft", "energy_above_hull_meV_per_atom": 67, "magnetic_order": "none"}, "notes_on_the_results": {"notes": ["Another cut of this face gives 2.7 J/m²."]}, "run_times": {"this_property": ["The learned potential PET-OMat, first guess at the structure, which DFT may not use (4 atoms): 7 s on 4 vCPUs (AMD EPYC).", "The learned potential PET-OMat, screening and relaxations of candidate slabs, 3 runs (at most 112 atoms): from 28 s (1 face) to 2.1 min (13 faces) on 16 vCPUs (AMD EPYC), summing to 3.1 min.", "r²SCAN relaxation in a fixed cell (28 atoms, 60 k-points, cell with vacuum, 5 steps): 25 s on 16 vCPUs (AMD EPYC).", "r²SCAN relaxation in a fixed cell (16 atoms, 96 k-points, cell with vacuum, 6 steps): 5 s on one H100 GPU.", "r²SCAN single point, 4 runs: from 32 s (4 atoms, 3,402 k-points) to 2.0 min (28 atoms, 126 k-points, cell with vacuum) on 4 vCPUs, summing to 4.1 min.", "r²SCAN relaxation in a fixed cell, 2 runs (cell with vacuum): 33 s (16 atoms, 96 k-points, 5 steps) and 97 s (32 atoms, 48 k-points, 6 steps) on 16 vCPUs (Intel Xeon).", "r²SCAN single point (16 atoms, 216 k-points, cell with vacuum): 48 s on 16 vCPUs (Intel Xeon).", "r²SCAN single point, 3 runs: from 69 s (4 atoms, 3,240 k-points) to 3.9 min (32 atoms, 108 k-points, cell with vacuum) on 4 vCPUs (Intel Xeon), summing to 6.3 min.", "Together these used 2.4 vCPU-hours and 5 s of an H100.", "These runs were for 4 cuts of its faces together."]}}